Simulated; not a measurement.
{"formula": "CsTl3Br6", "space_group": "P2_1/c", "property": "Bader charges", "method": {"name": "r²SCAN+rVV10, with Bader's analysis of the density", "program": "our DFT code", "known_error": "In our tests on over 100 crystals, our DFT code's and VASP's mean charges of an element differed by 0.01 e in the median, and by about 0.3 e at most, in perchlorates, where our DFT code's match a calculation with all the electrons."}, "notes": ["Sites are numbered by element in the order of the structure's list, and are given only where an element's atoms differ by 0.05 e or more.", "A Bader charge is not an oxidation state: in a salt it's usually smaller, and in an alloy it also counts how the atoms share the space.", "Our own script averages the atoms' charges, and gives any maximum of the density on a bond between two like atoms of a non-metal or metalloid to those atoms.", "The values leave out spin–orbit coupling.", "The remaining notes are on the crystal's structure and ground state.", "The gap of a halide in r²SCAN+rVV10 is typically 25 to 35% too narrow, by our tests."], "caution": "The crystal's structure or ground state is in some doubt; see the notes after the results.", "structure": {"cell": {"a": 7.538, "b": 9.028, "c": 13.927, "beta": 129.81}, "sites": [["Cs", "2a", 0, 0, 0], ["Tl", "2d", 0.5, 0, 0.5], ["Tl", "4e", 0.2767, 0.0743, 0.7369], ["Br", "4e", 0.1103, 0.1095, 0.2786], ["Br", "4e", 0.2236, 0.6507, 0.0344], ["Br", "4e", 0.4876, 0.2551, 0.1166]], "relaxed_in": "r²SCAN+rVV10", "starting_structure": "a calculated one from the Alexandria database"}, "values": {"mean_charges_e": {"Cs": 0.85, "Tl": 0.85, "Br": -0.57}, "charges_of_unlike_sites_e": {"Tl1": 1.17, "Tl2": 0.69}, "mean_basin_volumes_Å3": {"Cs": 39.5, "Tl": 28.6, "Br": 38.6}}, "ground_state": {"method": "r²SCAN+rVV10", "program": "our DFT code", "energy_above_hull_meV_per_atom": 47, "magnetic_order": "none"}, "notes_on_the_results": {"notes": ["The remaining notes are on the crystal's structure and ground state.", "The crystal's relaxation moved far from the starting structure."]}, "run_times": {"this_property": ["Our DFT code, r²SCAN+rVV10 single point with Bader charges (20 atoms, 60 k-points): 27 s on 16 vCPUs (Intel Xeon)."]}}